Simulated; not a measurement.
{"material": "amorphous SiO₂/largely crystalline HfO₂ with an oxide layer of 50% Lu and 50% P", "family": "dipole layers between amorphous silica and largely crystalline hafnia", "design": {"dopant": "P", "codopant": "Lu", "share": 50}, "added_cations_1e14_per_cm2": {"Lu": 3.63, "P": 3.63}, "method": "Learned potentials made this structure. NEP89 quenched the two films, and PET-MAD relaxed them, and then, with every mass set to 25 u, melted the middle of the stack at 5000 K, held it at 3200 K for 4.5 ps, cooled it to 1400 K in 9 ps and then to 100 K, and relaxed it. r²SCAN at 500 eV (PAW, Γ point, dipole correction) then relaxed it for up to 12 steps, towards 0.12 eV/Å. Atoms tagged 0 stayed where the potentials put them, and those tagged 2 moved as one body. The undoped stacks' and crystalline oxides' values were calculated beforehand in the DFT code, with the same PAW files. A threshold shift is the vacuum step of a blank, which is the same stack with a layer of HfO₂, less this stack's. In trials with P alone, no chain of bonds joined the silica to the hafnia in 3 of 16 cells. The shift of such a cell is that of two separate faces with the oxide between them, and not of a bonded gate stack.", "check_against_measurements": "This method missed its check: for six elements, differences between mean shifts were 0.32 V off, where 0.25 was allowed and predicting no change gives 0.44. That supports a large change's direction, and not its size. The other quantities are unchecked. No measured shift was compared for Lu. No measured shift was compared for P.", "limits": "There is no silicon channel, gate metal or fixed charge, and the layer was put at the interface by hand. The potentials have no explicit long-range electrostatics. PET-MAD's energies favour large dipoles more than r²SCAN's do, so it probably exaggerates differences between layers. The slab's free faces can set its gap. The melt's height is fixed by an assumed volume for each oxide, which the added thickness mostly repeats.", "note": "This is one small glass. Its step scatters from glass to glass by 0.6 to 1.2 V, depending on the layer, so only the mean of many is a prediction. A state's shares are as the DFT code divides it among the atoms, and another division would give other shares.", "zero_of_the_shifts": "The blank only adds HfO₂ to HfO₂, which should shift nothing, yet its vacuum step lies 0.26 ± 0.05 V from that of the stack with no layer, for an unknown cause. So the zero of these shifts is unsure by about that much, and those from the blank were mostly more negative than the measured ones.", "threshold_shift_of_all_cells_V": {"mean": -0.295, "standard_error": 0.094, "cells": 126, "mean_from_the_stack_with_no_layer": -0.034}, "r2SCAN": {"vacuum_step_hafnia_less_silica_eV": -1.474, "slab_gap_eV": 3.706, "highest_filled_state_shares": {"O": 0.92, "Si": 0.04, "Hf": 0.0, "P": 0.0, "Lu": 0.04}, "lowest_empty_state_shares": {"O": 0.4, "Si": 0.0, "Hf": 0.6, "P": 0.0, "Lu": 0.0}, "threshold_shift_V": 0.59, "largest_force_left_eV_per_angstrom": 0.058, "dopants": {"Lu": {"effective_coordination_number": 5.28, "oxygen_bond_angstrom": 2.203, "share_of_its_oxygens_on_Si": 0.16, "share_of_its_oxygens_on_Hf": 0.47}, "P": {"effective_coordination_number": 3.92, "oxygen_bond_angstrom": 1.535, "share_of_its_oxygens_on_Si": 0.2, "share_of_its_oxygens_on_Hf": 0.27}}, "Si_O_Si_bridges": 45, "oxygens_on_one_Si": 6, "O_O_bonds": 0}, "structure_from_the_learned_potentials": {"cell_angstrom": [10.5, 10.5, 29.0], "elements": "O Si O O O O Si O O O Si O O Si O O Si Si Si O O Si O O O Si Si O Si O O O Si O O Si Si O O Si O Si O Si O O O O Si Si O O Si O O Si O O Si O O O O O O O Si O O O Si O O O Hf O O O O O Hf O O Hf O O Hf O O O Hf O O O Hf O O O Hf O Hf O O O O O O O O O O O Hf O O Hf Hf Hf O O Hf O O Hf Hf Hf Hf Hf Hf Hf O O O Hf Hf Hf O O O O O O Hf O O P P Lu O P O O Lu O Lu O O O Lu O O O O O O O O P", "tags": "010010001011001101110100101100110100100110001000000100100001011101101111112212221112112212212112212111222112122222112122222121222111111121111212111111111111111111111111", "positions_angstrom": [[7.891, 5.193, 6.226], [0.02, 2.662, 10.944], [6.822, 0.282, 7.956], [1.609, 0.13, 7.907], [4.18, 3.146, 9.675], [0.536, 1.276, 5.785], [8.693, 3.921, 6.891], [8.406, 7.182, 7.928], [1.236, 9.581, 11.517], [0.491, 7.145, 7.82], [8.636, 4.782, 9.972], [10.345, 1.82, 9.506], [2.058, 3.404, 5.277], [9.74, 7.282, 8.866], [9.535, 6.103, 9.972], [9.18, 10.251, 10.968], [4.563, 2.6, 8.165], [1.171, 8.039, 10.869], [2.595, 3.437, 10.006], [7.119, 8.865, 9.815], [5.439, 8.671, 7.66], [10.405, 10.408, 11.99], [3.94, 5.146, 5.138], [1.858, 6.798, 5.547], [2.456, 4.934, 9.357], [4.308, 0.776, 5.836], [5.702, 5.634, 11.019], [0.966, 7.002, 12.065], [6.03, 9.64, 8.81], [7.02, 7.79, 5.754], [5.21, 0.107, 9.877], [5.425, 1.946, 11.911], [7.302, 1.797, 8.222], [10.393, 8.364, 9.846], [4.41, 7.724, 5.392], [0.564, 7.515, 6.224], [7.877, 9.294, 11.252], [9.622, 7.086, 5.596], [4.414, 2.258, 5.088], [5.491, 3.22, 12.882], [0.185, 1.546, 12.117], [1.221, 1.483, 8.709], [6.127, 2.892, 8.263], [3.434, 6.524, 5.874], [7.112, 5.149, 10.394], [3.928, 3.719, 7.211], [5.436, 10.142, 5.479], [4.317, 1.161, 7.428], [8.194, 6.815, 6.347], [3.628, 3.622, 5.622], [8.135, 2.38, 6.938], [1.364, 3.605, 11.096], [0.884, 2.815, 6.206], [3.536, 6.479, 7.484], [2.328, 1.775, 9.819], [1.424, 10.497, 6.285], [8.848, 4.271, 8.451], [2.868, 0.084, 5.548], [5.616, 8.594, 6.043], [9.244, 3.656, 10.968], [0.703, 9.109, 5.966], [8.304, 8.237, 12.343], [5.081, 4.452, 11.932], [3.908, 8.315, 14.697], [10.112, 3.799, 6.117], [7.392, 1.673, 9.928], [3.244, 6.336, 9.117], [1.507, 2.741, 7.722], [4.7, 6.219, 9.907], [10.038, 10.159, 13.561], [6.219, 0.974, 10.89], [2.429, 7.553, 9.866], [4.88, 0.799, 18.233], [2.961, 8.471, 19.891], [10.086, 0.629, 22.383], [8.339, 10.013, 22.096], [10.131, 1.166, 20.067], [6.587, 9.691, 23.908], [8.337, 7.29, 21.904], [8.334, 2.04, 21.896], [10.422, 7.109, 16.744], [6.468, 3.314, 19.667], [1.154, 3.42, 18.224], [4.836, 8.544, 23.485], [10.087, 6.274, 20.31], [0.264, 5.122, 16.087], [1.335, 8.545, 23.488], [1.335, 4.767, 22.098], [9.542, 4.169, 13.589], [4.835, 10.014, 22.093], [8.335, 3.291, 23.482], [10.218, 1.637, 16.542], [8.336, 4.765, 22.096], [4.452, 6.165, 17.924], [8.393, 7.128, 19.587], [3.087, 1.998, 23.852], [3.09, 7.25, 23.861], [6.586, 6.382, 20.162], [6.586, 5.878, 22.387], [3.131, 0.834, 20.266], [9.965, 10.316, 18.02], [4.415, 3.146, 14.1], [4.834, 4.766, 22.097], [6.582, 7.25, 23.856], [6.585, 1.999, 23.85], [3.018, 5.906, 20.212], [3.358, 3.283, 19.363], [4.832, 7.291, 21.901], [5.234, 8.78, 18.917], [4.834, 2.04, 21.896], [10.082, 1.997, 23.855], [1.335, 10.015, 22.096], [3.085, 0.629, 22.381], [1.332, 7.293, 21.906], [9.036, 3.657, 18.738], [8.162, 2.246, 19.754], [8.337, 8.543, 23.487], [2.863, 4.762, 18.034], [3.084, 9.691, 23.908], [1.332, 2.042, 21.898], [4.834, 3.291, 23.482], [10.087, 9.69, 23.912], [10.083, 7.248, 23.864], [1.343, 7.225, 19.781], [10.085, 5.881, 22.39], [1.487, 2.012, 19.627], [1.334, 3.293, 23.484], [6.588, 0.628, 22.38], [3.084, 5.881, 22.389], [6.687, 10.083, 18.289], [8.798, 6.566, 17.765], [2.111, 10.061, 15.182], [8.193, 0.984, 18.141], [9.894, 3.593, 16.995], [4.7, 7.053, 19.731], [4.961, 2.132, 19.808], [6.585, 4.439, 23.91], [1.5, 6.24, 18.044], [1.529, 0.45, 18.302], [6.581, 0.764, 20.275], [2.073, 2.542, 14.674], [10.085, 4.438, 23.912], [3.351, 9.964, 18.649], [3.084, 4.439, 23.912], [6.845, 10.391, 11.91], [3.055, 3.7, 14.73], [2.68, 8.696, 15.489], [8.594, 8.775, 14.443], [3.366, 4.049, 16.209], [8.147, 4.213, 14.162], [9.764, 9.29, 16.367], [6.632, 9.178, 16.587], [5.245, 7.602, 16.215], [7.624, 5.646, 13.682], [0.695, 0.987, 14.818], [2.532, 4.89, 13.969], [9.649, 7.088, 14.863], [5.316, 5.839, 14.654], [0.598, 5.881, 13.803], [7.049, 3.29, 13.478], [0.315, 8.49, 18.624], [8.284, 9.068, 19.106], [8.16, 3.934, 15.648], [5.921, 6.753, 12.24], [1.638, 7.577, 15.464], [3.268, 8.781, 16.969], [6.633, 7.829, 14.404], [6.29, 6.515, 13.736]]}, "structure_after_r2SCAN": {"cell_angstrom": [10.5, 10.5, 29.0], "elements": "O Si O O O O Si O O O Si O O Si O O Si Si Si O O Si O O O Si Si O Si O O O Si O O Si Si O O Si O Si O Si O O O O Si Si O O Si O O Si O O Si O O O O O O O Si O O O Si O O O Hf O O O O O Hf O O Hf O O Hf O O O Hf O O O Hf O O O Hf O Hf O O O O O O O O O O O Hf O O Hf Hf Hf O O Hf O O Hf Hf Hf Hf Hf Hf Hf O O O Hf Hf Hf O O O O O O Hf O O P P Lu O P O O Lu O Lu O O O Lu O O O O O O O O P", "tags": "010010001011001101110100101100110100100110001000000100100001011101101111112212221112112212212112212111222112122222112122222121222111111121111212111111111111111111111111", "positions_angstrom": [[7.891, 5.193, 6.226], [-0.021, 2.714, 10.878], [6.822, 0.282, 7.956], [1.609, 0.13, 7.907], [4.14, 3.156, 9.653], [0.536, 1.276, 5.785], [8.693, 3.921, 6.891], [8.406, 7.182, 7.928], [1.267, 9.715, 11.317], [0.491, 7.145, 7.82], [8.63, 4.819, 9.944], [10.32, 1.847, 9.455], [2.058, 3.404, 5.277], [9.74, 7.282, 8.866], [9.571, 6.11, 9.977], [9.162, 10.296, 10.816], [4.563, 2.6, 8.165], [1.222, 8.159, 10.724], [2.561, 3.475, 9.972], [7.12, 8.851, 9.77], [5.439, 8.671, 7.66], [10.4, 10.454, 11.811], [3.94, 5.146, 5.138], [1.858, 6.798, 5.547], [2.444, 4.987, 9.357], [4.308, 0.776, 5.836], [5.712, 5.667, 10.934], [1.052, 7.127, 11.91], [6.03, 9.64, 8.81], [7.02, 7.79, 5.754], [5.207, 0.089, 9.874], [5.414, 1.915, 11.862], [7.302, 1.797, 8.222], [10.383, 8.42, 9.773], [4.41, 7.724, 5.392], [0.564, 7.515, 6.224], [7.901, 9.302, 11.169], [9.622, 7.086, 5.596], [4.414, 2.258, 5.088], [5.532, 3.208, 12.784], [0.173, 1.591, 12.04], [1.221, 1.483, 8.709], [6.127, 2.892, 8.263], [3.434, 6.524, 5.874], [7.11, 5.22, 10.28], [3.928, 3.719, 7.211], [5.436, 10.142, 5.479], [4.317, 1.161, 7.428], [8.194, 6.815, 6.347], [3.628, 3.622, 5.622], [8.135, 2.38, 6.938], [1.304, 3.671, 11.033], [0.884, 2.815, 6.206], [3.536, 6.479, 7.484], [2.289, 1.803, 9.845], [1.424, 10.497, 6.285], [8.848, 4.271, 8.451], [2.868, 0.084, 5.548], [5.616, 8.594, 6.043], [9.183, 3.671, 10.939], [0.703, 9.109, 5.966], [8.356, 8.232, 12.216], [5.17, 4.448, 11.84], [4.063, 8.425, 14.308], [10.112, 3.799, 6.117], [7.388, 1.674, 9.916], [3.242, 6.376, 9.09], [1.507, 2.741, 7.722], [4.694, 6.248, 9.854], [10.028, 10.185, 13.358], [6.228, 0.953, 10.866], [2.471, 7.665, 9.739], [5.006, 1.009, 17.778], [3.176, 8.711, 19.43], [10.236, 0.874, 21.941], [8.488, 10.257, 21.654], [10.268, 1.362, 19.64], [6.736, 9.935, 23.466], [8.487, 7.534, 21.462], [8.483, 2.284, 21.455], [10.553, 7.352, 16.382], [6.583, 3.539, 19.216], [1.269, 3.679, 17.902], [4.985, 8.788, 23.043], [10.244, 6.515, 19.883], [0.38, 5.322, 15.771], [1.484, 8.79, 23.047], [1.484, 5.011, 21.657], [9.572, 4.104, 13.497], [4.985, 10.258, 21.651], [8.484, 3.535, 23.041], [10.335, 1.824, 16.252], [8.486, 5.009, 21.654], [4.57, 6.364, 17.532], [8.552, 7.413, 19.189], [3.236, 2.243, 23.41], [3.24, 7.494, 23.419], [6.74, 6.658, 19.73], [6.735, 6.123, 21.945], [3.288, 1.035, 19.828], [10.086, 10.596, 17.663], [4.434, 3.166, 13.971], [4.983, 5.01, 21.655], [6.732, 7.495, 23.414], [6.734, 2.243, 23.408], [3.17, 6.147, 19.786], [3.471, 3.494, 19.018], [4.981, 7.535, 21.459], [5.393, 8.905, 18.203], [4.983, 2.284, 21.454], [10.232, 2.242, 23.413], [1.484, 10.259, 21.654], [3.235, 0.874, 21.939], [1.482, 7.537, 21.464], [9.202, 3.921, 18.414], [8.276, 2.499, 19.331], [8.486, 8.787, 23.045], [2.965, 5.006, 17.73], [3.234, 9.936, 23.467], [1.482, 2.286, 21.457], [4.984, 3.535, 23.04], [10.237, 9.934, 23.47], [10.232, 7.492, 23.423], [1.488, 7.501, 19.372], [10.234, 6.125, 21.948], [1.64, 2.234, 19.221], [1.483, 3.537, 23.043], [6.737, 0.872, 21.939], [3.234, 6.125, 21.947], [6.826, 10.351, 17.79], [8.904, 6.849, 17.378], [2.24, 10.185, 14.552], [8.294, 1.264, 17.712], [10.03, 3.793, 16.663], [4.853, 7.303, 19.283], [5.092, 2.344, 19.365], [6.734, 4.683, 23.468], [1.63, 6.516, 17.653], [1.686, 0.698, 17.868], [6.692, 0.979, 19.834], [2.069, 2.685, 14.5], [10.234, 4.682, 23.47], [3.468, 10.205, 18.165], [3.233, 4.683, 23.47], [6.884, 10.382, 11.882], [3.084, 3.81, 14.501], [2.785, 8.85, 14.99], [8.554, 8.935, 14.303], [3.397, 4.218, 15.955], [8.164, 4.208, 14.028], [9.98, 9.507, 16.034], [6.896, 9.52, 16.044], [5.344, 7.869, 15.964], [7.639, 5.598, 13.453], [0.718, 1.094, 14.485], [2.604, 4.962, 13.661], [9.69, 7.233, 14.588], [5.354, 5.856, 14.535], [0.623, 5.944, 13.562], [7.084, 3.231, 13.402], [0.419, 8.787, 18.347], [8.373, 9.342, 18.672], [8.161, 4.054, 15.53], [5.92, 6.794, 12.13], [1.742, 7.732, 15.025], [3.294, 9.046, 16.497], [6.732, 7.786, 14.258], [6.325, 6.492, 13.6]]}, "run_times": ["melt and quench of 2 cells with the learned potential PET-MAD, 64 runs (168 atoms): 2,691 to 5,800 s each on 4 vCPUs (AMD EPYC, Intel Xeon).", "r²SCAN relaxation, 128 runs (168 atoms): 142 to 1,393 s each on 16 vCPUs (AMD EPYC, Intel Xeon).", "HSE06 single point, 4 runs (168 atoms): 432 to 876 s each on 16 vCPUs (AMD EPYC, Intel Xeon)."]}